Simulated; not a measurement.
{"formula": "MgAg2Zn2", "space_group": "P4/mbm", "property": "relaxed structure and formation energy", "method": {"name": "r²SCAN", "program": "dft", "known_error": "On alloys and other crystals with few anions or none in our tests, it missed measured formation enthalpies by 0.05 eV per atom and volumes by 1.5% on average. Its competing phases and elements may have used any of our builds. Put on one zero, their energies agreed within 0.13 meV per atom in nine of ten, but about one magnetic run in fifty ended in another state."}, "notes": ["A learned potential took the relaxation's first steps, and DFT finished it. No distortion of lower symmetry was looked for, except any that an order of spins or orbitals brings, so the crystal may be unstable against one.", "The hull is built from a list of measured and predicted phases of these elements, in the same method. Most of those were relaxed by a learned potential and then loosely by DFT, which in a few left the potential's cell as it was.", "In our tests the cohesive energies of 22 transition metals missed by 0.4 eV per atom on average, and a compound carries its elements' errors in proportion.", "The states at the Fermi level are averaged over about 0.1 eV.", "The formation energy is relative to hcp Mg, fcc Ag and hcp Zn.", "Our list of phases has no other structure of this formula, so none was compared."], "structure": {"cell": {"a": 7.366, "c": 3.073}, "sites": [["Mg", "2a", 0, 0, 0], ["Ag", "4h", 0.1746, 0.6746, 0.5], ["Zn", "4g", 0.3766, 0.8766, 0]], "relaxed_in": "r²SCAN", "before_relaxation": {"source": "a calculated one from the Alexandria database", "space_group": "P4/mbm", "cell": {"a": 7.407, "c": 3.149}, "sites": [["Mg", "2a", 0, 0, 0], ["Ag", "4h", 0.1752, 0.6752, 0.5], ["Zn", "4g", 0.3766, 0.8766, 0]]}}, "values": {"formation_energy_eV_per_atom": -0.075, "energy_above_hull_meV_per_atom": 47, "cohesive_energy_eV_per_atom": 2.15, "band_gap_eV": 0.0, "states_at_fermi_level_per_eV_per_atom": 0.2, "unenhanced_sommerfeld_coefficient_mJ_per_K2_per_mol_of_atoms": 0.48, "density_g_per_cm3": 7.39, "volume_Å3_per_atom": 16.67, "magnetic_order": "none", "dimensions_of_bonding": 3, "is_polar": false, "nearest_neighbours_Å": {"Zn–Zn": 2.57, "Ag–Zn": 2.61, "Mg–Zn": 2.92}, "neighbours": {"Mg": "4 Zn at 2.92 Å, 2 Mg at 3.07 Å and 8 Ag at 3.12 Å", "Ag": "6 Zn (2 at 2.61 and 4 at 2.71 Å), 2 Ag at 3.07 Å and 4 Mg at 3.12 Å", "Zn": "3 Zn (1 at 2.57 and 2 at 3.07 Å), 6 Ag (2 at 2.61 and 4 at 2.71 Å) and 2 Mg at 2.92 Å"}, "lowest_mixture_of_other_formulas": [{"formula": "MgAgZn", "space_group": "Imma", "share_of_atoms": 0.57, "formation_energy_eV_per_atom": -0.17, "structure_is_by_analogy": true}, {"formula": "Ag6Zn7", "space_group": "R-3m", "share_of_atoms": 0.39, "formation_energy_eV_per_atom": -0.052, "structure_is_from": "Alexandria"}, {"formula": "MgAg3", "space_group": "Cmcm", "share_of_atoms": 0.04, "formation_energy_eV_per_atom": -0.13, "structure_is_by_analogy": true}], "energy_above_that_mixture_meV_per_atom": 47}, "notes_on_the_results": {"notes": ["No lower state came from starting with parallel spins."]}, "run_times": {"relaxation_and_ground_state": ["The learned potential PET-MAD, first guess at the structure, which DFT may not use (10 atoms): 13 s on 4 vCPUs (AMD EPYC).", "r²SCAN single point, 5 runs (10 atoms): from 6 s (72 k-points, spin-polarised) to 10 s (500 k-points) on 4 vCPUs (AMD EPYC), summing to 40 s.", "r²SCAN relaxation (10 atoms, 216 k-points, 8 steps): 14 s on 4 vCPUs (AMD EPYC).", "r²SCAN relaxation (10 atoms, 500 k-points, 5 steps): 7 s on 16 vCPUs (AMD EPYC).", "r²SCAN single point with band energies (10 atoms, 256 k-points, bands at 158 k-points): 8 s on 16 vCPUs (AMD EPYC).", "Together these used 8.5 vCPU-minutes."]}}